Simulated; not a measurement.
{"formula": "W2O3(PO4)2", "space_group": "Pnma", "property": "effective masses", "method": {"name": "r²SCAN without spin–orbit coupling or phonons, as the bare bands' conductivity masses, averaged over each edge's carriers at 300 K", "program": "The DFT code and BoltzTraP2 26.3.1", "known_error": "We have no test on bands as narrow as its holes', whose masses depend strongly on the functional, and whose real carriers often hop as small polarons, while in our tests the electrons' masses of 12 semiconductors were 8% off HSE06's."}, "notes": ["A carrier's mass is the harmonic mean over directions.", "The distance to the next band is the least at one k-point, among the states within 0.1 eV of the edge.", "Coordinates of k are in the reciprocal axes of the conventional cell.", "The remaining notes are on the crystal's structure and ground state.", "The gap in r²SCAN is typically 20 to 30% too narrow, by our tests."], "values": {"electron_mass_mₑ": 2.9, "electron_masses_by_direction_mₑ": {"along b": 1.4, "along a": 5.2, "along c": 8.6}, "electron_density_of_states_mass_mₑ": 5.0, "effective_density_of_conduction_states_at_300_K_per_cm3": 2.8e+20, "conduction_bottom_at": "near k = (0, 0.33, 0)", "distance_to_the_next_conduction_band_eV": 0.0, "hole_mass_mₑ": 7.0, "hole_masses_by_direction_mₑ": {"along b": 3.7, "along a": 7.8, "along c": 37}, "hole_density_of_states_mass_mₑ": 9.4, "effective_density_of_valence_states_at_300_K_per_cm3": 7.2e+20, "valence_top_at": "Γ", "distance_to_the_next_valence_band_eV": 0.0}, "structure": {"cell": {"a": 15.841, "b": 6.256, "c": 8.019}, "sites": [["W", "4c", 0.0606, 0.25, 0.2356], ["W", "4c", 0.1975, 0.25, 0.597], ["P", "4c", 0.2449, 0.25, 0.003], ["P", "4c", 0.4153, 0.25, 0.5915], ["O", "4c", 0.1043, 0.25, 0.6985], ["O", "4c", 0.1525, 0.25, 0.0399], ["O", "4c", 0.157, 0.25, 0.376], ["O", "4c", 0.2617, 0.25, 0.8148], ["O", "4c", 0.3278, 0.25, 0.5176], ["O", "4c", 0.4813, 0.25, 0.453], ["O", "4c", 0.4881, 0.25, 0.1097], ["O", "8d", 0.0683, 0.5556, 0.206], ["O", "8d", 0.2095, 0.556, 0.5818]], "relaxed_in": "r²SCAN", "starting_structure": "a calculated one from the Materials Project"}, "ground_state": {"method": "r²SCAN", "program": "dft", "energy_above_hull_meV_per_atom": 0, "magnetic_order": "none"}, "run_times": {"this_property": ["r²SCAN single point with band energies, 7 runs (60 atoms, 12 k-points): from 11 s (bands at 2 k-points) to 2.4 min (bands at 320 k-points) on 16 vCPUs (AMD EPYC), summing to 10 min.", "BoltzTraP2, band interpolation and Boltzmann transport (60 atoms, 18 bands, 567 irreducible k-points): 9 s on 4 vCPUs (Intel Xeon).", "Together these used 2.8 vCPU-hours."]}}